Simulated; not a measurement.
{"formula": "Ti11Ir4Ga9", "space_group": "Cmmm", "property": "relaxed structure and formation energy", "method": {"name": "r²SCAN", "program": "dft", "known_error": "On alloys and other crystals with few anions or none in our tests, it missed measured formation enthalpies by 0.05 eV per atom and volumes by 1.5% on average. Its competing phases and elements may have used any of our builds. Put on one zero, their energies agreed within 0.13 meV per atom in nine of ten, but about one magnetic run in fifty ended in another state."}, "notes": ["The values with spin–orbit coupling rest on a further run, with no atom moved and the spins started along c. All the others leave it out.", "The hull is built from a list of measured and predicted phases of these elements, in the same method. Most of those were relaxed by a learned potential and then loosely by DFT, which in a few left the potential's cell as it was.", "In our tests the cohesive energies of 22 transition metals missed by 0.4 eV per atom on average, and a compound carries its elements' errors in proportion.", "The states at the Fermi level are averaged over about 0.1 eV.", "A label such as Ti1 counts that element's sites, in the structure's order.", "The formation energy is relative to ω-Ti (lower in r²SCAN than its usual form), fcc Ir and α-Ga.", "Our list of phases has no other structure of this formula, so none was compared.", "r²SCAN can give a metal moments that are too large, or that the real one lacks, and can choose the wrong order."], "caution": "Some of these results are doubtful; see the notes after them.", "structure": {"cell": {"a": 12.924, "b": 19.892, "c": 2.951}, "sites": [["Ti", "2a", 0, 0, 0], ["Ti", "4g", 0.3038, 0, 0], ["Ti", "4i", 0, 0.1618, 0], ["Ti", "4i", 0, 0.3775, 0], ["Ti", "8p", 0.2258, 0.1823, 0], ["Ir", "8q", 0.1615, 0.3967, 0.5], ["Ga", "2c", 0.5, 0, 0.5], ["Ga", "8q", 0.1016, 0.2671, 0.5], ["Ga", "8q", 0.1378, 0.0754, 0.5]], "relaxed_in": "r²SCAN", "before_relaxation": {"source": "a calculated one from the Alexandria database", "space_group": "Cmmm", "cell": {"a": 12.748, "b": 20.3, "c": 2.943}, "sites": [["Ti", "2a", 0, 0, 0], ["Ti", "4g", 0.2631, 0, 0], ["Ti", "4i", 0, 0.1734, 0], ["Ti", "4i", 0, 0.3801, 0], ["Ti", "8p", 0.2221, 0.1805, 0], ["Ir", "8q", 0.167, 0.4016, 0.5], ["Ga", "2c", 0.5, 0, 0.5], ["Ga", "8q", 0.1048, 0.2725, 0.5], ["Ga", "8q", 0.1227, 0.084, 0.5]]}}, "values": {"formation_energy_eV_per_atom": -0.649, "energy_above_hull_meV_per_atom": 40, "cohesive_energy_eV_per_atom": 5.05, "band_gap_eV": 0.0, "states_at_fermi_level_per_eV_per_atom": 0.37, "unenhanced_sommerfeld_coefficient_mJ_per_K2_per_mol_of_atoms": 0.88, "density_g_per_cm3": 8.42, "volume_Å3_per_atom": 15.8, "magnetic_order": "antiferromagnetic", "kind_of_order_is_decided_in_this_method": false, "net_moment_μB_per_formula_unit": 0.0, "formation_energy_with_spin_orbit_eV_per_atom": -0.647, "band_gap_with_spin_orbit_eV": 0.0, "states_at_fermi_level_with_spin_orbit_per_eV_per_atom": 0.38, "dimensions_of_bonding": 3, "is_polar": false, "nearest_neighbours_Å": {"Ti–Ir": 2.57, "Ga–Ga": 2.63, "Ir–Ga": 2.65, "Ti–Ga": 2.76}, "neighbours": {"Ti1": "8 Ga at 2.76 Å and 4 Ti (2 at 2.95 and 2 at 3.22 Å) [cuboctahedron]", "Ti2 and Ti4": "4 Ir at 2.57 to 2.58 Å, 6 Ga at 2.85 to 3.00 Å and 2 Ti at 2.95 Å", "Ti3": "8 Ga at 2.88 Å and 5 Ti (4 at 2.95 and 1 at 3.22 Å)", "Ti5": "2 Ir at 2.60 Å, 6 Ga (2 at 2.76, 2 at 2.83 and 2 at 2.86 Å) and 4 Ti (1 at 2.76 and 3 at 2.95 Å) [anticuboctahedron]", "Ir": "6 Ti (2 at 2.57, 2 at 2.58 and 2 at 2.60 Å), 3 Ga (1 at 2.65, 1 at 2.69 and 1 at 2.93 Å) and 2 Ir at 2.95 Å", "Ga1": "8 Ti (4 at 2.85 and 4 at 2.93 Å), 4 Ir at 2.93 Å and 2 Ga at 2.95 Å", "Ga2": "3 Ga (1 at 2.63 and 2 at 2.95 Å), 1 Ir at 2.69 Å and 8 Ti at 2.76 to 2.95 Å [anticuboctahedron]", "Ga3": "1 Ir at 2.65 Å, 8 Ti at 2.76 to 3.00 Å and 3 Ga (2 at 2.95 and 1 at 3.00 Å) [anticuboctahedron]"}, "lowest_mixture_of_other_formulas": [{"formula": "TiIrGa", "space_group": "P-62m", "share_of_atoms": 0.5, "formation_energy_eV_per_atom": -0.865, "structure_is_from": "Alexandria"}, {"formula": "Ti5Ga3", "space_group": "I4/mcm", "share_of_atoms": 0.333, "formation_energy_eV_per_atom": -0.507, "structure_is_from": "the Materials Project"}, {"formula": "TiGa", "space_group": "P4/mmm", "share_of_atoms": 0.167, "formation_energy_eV_per_atom": -0.527, "structure_is_from": "the Materials Project"}], "energy_above_that_mixture_meV_per_atom": 40}, "notes_on_the_results": {"notes": ["DFT reaches this structure both by itself and after a learned potential has taken the relaxation's first steps. No distortion of lower symmetry was looked for, except any that an order of spins or orbitals brings, so the crystal may be unstable against one.", "The crystal's relaxation moved far from the starting structure.", "The magnetic order is undecided, since the lowest states are too close to rank with confidence."]}, "run_times": {"relaxation_and_ground_state": ["The learned potential PET-MAD, first guess at the structure, which DFT may not use (24 atoms): 12 s on 4 vCPUs (AMD EPYC).", "r²SCAN single point, 2 runs (24 atoms, 32 k-points, spin-polarised): 75 to 82 s each on 4 vCPUs (Intel Xeon).", "r²SCAN single point, 36 runs: from 11 s (24 atoms, 108 k-points, light settings) to 2.9 min (24 atoms, 108 k-points, spin-polarised, light settings) on 16 vCPUs, summing to 41 min.", "r²SCAN relaxation, 4 runs (spin-polarised): from 61 s (24 atoms, 48 k-points, 9 steps) to 3.6 min (24 atoms, 240 k-points, 6 steps) on 16 vCPUs (Intel Xeon), summing to 8.9 min.", "r²SCAN single point, 4 runs (48 atoms, 48 k-points, spin-polarised, light settings): 1.9 to 4.1 min each on 16 vCPUs, summing to 12 min.", "r²SCAN single point with band energies (48 atoms, 120 k-points, bands at 75 k-points, spin-polarised): 4.0 min on 16 vCPUs (Intel Xeon).", "r²SCAN single point with density of states (48 atoms, 45 k-points, 360-point k-mesh for the density of states, spin-polarised): 3.5 min on 16 vCPUs (Intel Xeon).", "r²SCAN+SOC single point with density of states (48 atoms, 45 k-points, 360-point k-mesh for the density of states): 7.6 min on 16 vCPUs (Intel Xeon).", "Together these used 21 vCPU-hours."]}}